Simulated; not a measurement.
{"formula": "BaSn3S6", "space_group": "P2_1/m", "property": "orbital make-up of the electronic states", "method": {"name": "r²SCAN+rVV10, with Löwdin's projections of the states", "program": "our DFT code", "known_error": "In our tests on 61 crystals, our DFT code and VASP agreed within 0.05 eV on a centre and 1 point on a share nine times in ten, but another choice of orbitals often changes a share by 10 to 60% of itself, and typically moves a centre by 0.1 eV, or by 0.3 for an early metal's d and 0.7 for a metal's p."}, "notes": ["Our DFT code projects the states on free atoms' orbitals, made orthogonal by Löwdin's method, and our own script averages over energy, so counts and shares are approximate.", "A shell's centre is the mean energy of the middle 80% of its filled states, over all its element's atoms, and its marks are the means around their 10% and 90% points. Its count includes its share of the bonds, so a formally empty shell has one too.", "Energies are from the valence-band top, and states are counted down to −17 eV. A shell may have gaps between its marks, so its centre is a mean and needn't be a level. Weight in a distant band can pull a mark far out, and the centre too.", "The shares of the highest filled and the lowest empty state are means over any states that are degenerate with them. Those within 0.3 eV can differ, since a flatter band nearby can outweigh that state.", "The rest of the states lies in shells that aren't named, such as most elements' outer s, or in no orbital, as between the atoms. Most metals' empty p shells aren't projected on, so their neighbours' counts and shares take in part of that weight.", "The empty d shell of Ba is projected on for the shares, and not for the counts.", "The d shell of Ba is wide enough to take in part of the neighbours' states, so its weight in the filled states can be too high.", "These states are calculated without spin–orbit coupling, which would split Ba 5p and Sn 5p."], "caution": "The crystal's structure or ground state is in some doubt; see the notes after the results.", "values": {"filled_shells": {"Ba 5p": {"electrons_per_atom": 6.0, "centre_eV": -12.53, "lower_mark_eV": -13.6, "upper_mark_eV": -11.6}, "Sn 5s": {"electrons_per_atom": 1.4, "centre_eV": -7.05, "lower_mark_eV": -13.1, "upper_mark_eV": -1.2}, "Sn 5p": {"electrons_per_atom": 1.9, "centre_eV": null, "lower_mark_eV": null, "upper_mark_eV": -2.0}, "S 3p": {"electrons_per_atom": 4.7, "centre_eV": -2.62, "lower_mark_eV": -5.7, "upper_mark_eV": -1.1}}, "shares_within_0.3_eV_of_the_valence_band_top_percent": {"S 3p": 58, "Sn 5s": 25, "Sn 5p": 10, "Ba 5d": 3, "the rest": 5}, "shares_within_0.3_eV_of_the_conduction_band_bottom_percent": {"S 3p": 44, "Sn 5s": 32, "Sn 5p": 7, "Ba 5d": 7, "the rest": 9}, "shares_of_the_highest_filled_state_percent": {"S 3p": 55, "Sn 5s": 30, "Sn 5p": 9, "Ba 5d": 3, "the rest": 3}, "shares_of_the_lowest_empty_state_percent": {"S 3p": 44, "Sn 5s": 34, "Ba 5d": 12, "Sn 5p": 1, "the rest": 9}}, "structure": {"cell": {"a": 11.617, "b": 3.894, "c": 11.729, "beta": 112.77}, "sites": [["Ba", "2e", 0.1353, 0.25, 0.3906], ["Sn", "2e", 0.2324, 0.25, 0.7704], ["Sn", "2e", 0.471, 0.25, 0.3415], ["Sn", "2e", 0.8558, 0.25, 0.9909], ["S", "2e", 0.0384, 0.25, 0.8111], ["S", "2e", 0.2573, 0.25, 0.1775], ["S", "2e", 0.4464, 0.25, 0.7447], ["S", "2e", 0.6306, 0.25, 0.5591], ["S", "2e", 0.6751, 0.25, 0.0732], ["S", "2e", 0.8547, 0.25, 0.3921]], "relaxed_in": "r²SCAN+rVV10", "starting_structure": "a calculated one from the Alexandria database"}, "ground_state": {"method": "r²SCAN+rVV10", "program": "our DFT code", "energy_above_hull_meV_per_atom": 64, "magnetic_order": "none"}, "notes_on_the_results": {"notes": ["Part of Sn 5p lies far down, among the s bands, which pull its lower mark down to −13.3 eV, and can pull its centre too, which comes out at −5.79 eV, so neither is given as a value.", "The highest energy at which Ba 5p holds most of the states is −12.24 eV, with no empty range between that and the next filled states.", "The remaining notes are on the crystal's structure and ground state.", "At its size, the gap in r²SCAN+rVV10 is typically 20 to 40% too narrow, by our tests, and can be under half the real one."]}, "run_times": {"this_property": ["Our DFT code, r²SCAN+rVV10 single point with density of states, 2 runs (20 atoms, 72 k-points, 420-point k-mesh for the density of states): 48 to 61 s each on 16 vCPUs (AMD EPYC).", "Of these, the runs added for the analysis of the shells (methods run: r²SCAN+rVV10) used 16 vCPU-minutes.", "Of these, the runs added for the analysis of the band edges (methods run: r²SCAN+rVV10) used 13 vCPU-minutes.", "A calculation may also rest on runs that weren't added for it."]}}